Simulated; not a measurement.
{"formula": "Ga4BiAs3", "space_group": "P-43m", "property": "relaxed structure and formation energy", "method": {"name": "r²SCAN+rVV10", "program": "dft", "known_error": "On compounds with a large volume per atom in our tests, it missed measured formation enthalpies by 0.06 eV per atom and volumes by 1.7% on average. Its competing phases and elements may have used one too. Put on one zero, their energies agreed within 0.13 meV per atom in nine of ten, but about one magnetic run in fifty ended in another state."}, "notes": ["A learned potential took the relaxation's first steps, and DFT finished it. No distortion of lower symmetry was looked for, except any that an order of spins or orbitals brings, so the crystal may be unstable against one.", "The values with spin–orbit coupling rest on a further run, with no atom moved. All the others leave it out.", "The hull is built from a list of measured and predicted phases of these elements, in the same method. Most of those were relaxed by a learned potential and then loosely by DFT, which in a few left the potential's cell as it was.", "Without spin–orbit coupling, which lowers free atoms of Tl, Pb, Bi and Po, the cohesive energy is too high.", "The relaxed crystal is itself among the listed phases, one from the Materials Project."], "caution": "Some of these results are doubtful; see the notes after them.", "structure": {"cell": {"a": 5.815}, "sites": [["Ga", "4e", 0.2615, 0.2615, 0.2615], ["Bi", "1a", 0, 0, 0], ["As", "3c", 0, 0.5, 0.5]], "relaxed_in": "r²SCAN+rVV10", "before_relaxation": {"source": "a calculated one from the Materials Project", "space_group": "P-43m", "cell": {"a": 5.94}, "sites": [["Ga", "4e", 0.2607, 0.2607, 0.2607], ["Bi", "1a", 0, 0, 0], ["As", "3c", 0, 0.5, 0.5]]}}, "values": {"formation_energy_eV_per_atom": -0.274, "energy_above_hull_meV_per_atom": 57, "cohesive_energy_eV_per_atom": 3.26, "band_gap_eV": 0.0, "states_at_fermi_level_per_eV_per_atom": 0.001, "unenhanced_sommerfeld_coefficient_mJ_per_K2_per_mol_of_atoms": 0.003, "density_g_per_cm3": 6.02, "volume_Å3_per_atom": 24.58, "magnetic_order": "none", "formation_energy_with_spin_orbit_eV_per_atom": -0.265, "band_gap_with_spin_orbit_eV": 0.0, "states_at_fermi_level_with_spin_orbit_per_eV_per_atom": 0.0, "dimensions_of_bonding": 3, "is_polar": false, "nearest_neighbours_Å": {"Ga–As": 2.48, "Ga–Bi": 2.63}, "neighbours": {"Ga": "3 As at 2.48 Å and 1 Bi at 2.63 Å [GaAs₃Bi tetrahedron]", "Bi": "4 Ga at 2.63 Å [tetrahedron]", "As": "4 Ga at 2.48 Å"}, "shortest_distances_of_other_pairs_Å": {"Ga–Ga": 3.92}, "lowest_mixture_of_other_formulas": [{"formula": "GaAs", "space_group": "F-43m", "share_of_atoms": 0.75, "formation_energy_eV_per_atom": -0.441, "structure_is_from": "the Materials Project"}, {"formula": "Bi", "share_of_atoms": 0.125}, {"formula": "Ga", "share_of_atoms": 0.125}], "energy_above_that_mixture_meV_per_atom": 57}, "notes_on_the_results": {"notes": ["The states at the Fermi level are averaged over about 0.1 eV. The mesh of k-points doesn't resolve so few, so they and the Sommerfeld coefficient are only rough.", "Through its 3 As, Ga shares corners with 9 Ga (Ga–As–Ga 104 to 112°). That count leaves out Bi.", "The formation energy is relative to α-Ga, rhombohedral Bi and grey As.", "Another structure of this formula, one from the Materials Project in space group Amm2, lies 4 meV per atom above the crystal, which counts as a tie, and has nearly the same volume.", "No moments survive from a start with parallel spins.", "Any gap is under 0.05 eV, as the valence and conduction bands touch or nearly do. They are at most 0.01 eV apart.", "With spin–orbit coupling it has no gap, as the valence and conduction bands touch. Without it there is none, as they touch.", "Its bands, in r²SCAN+rVV10, touch or overlap only slightly, and that functional can close a real gap."]}, "run_times": {"relaxation_and_ground_state": ["The learned potential PET-MAD, first guess at the structure, which DFT may not use (8 atoms): 9 s on 4 vCPUs (AMD EPYC).", "r²SCAN+rVV10 single point, 4 runs (8 atoms): from 6 s (256 k-points, light settings) to 11 s (500 k-points) on 4 vCPUs (AMD EPYC), summing to 38 s.", "r²SCAN+rVV10 relaxation (8 atoms, 256 k-points, 5 steps): 15 s on 4 vCPUs (AMD EPYC).", "r²SCAN+rVV10 single point with band energies, 2 runs (8 atoms, 256 k-points): 9 s (bands at 2 k-points) and 14 s (bands at 55 k-points) on 4 vCPUs (AMD EPYC).", "r²SCAN+rVV10 single point with band energies (8 atoms, 256 k-points, bands at 146 k-points): 13 s on 16 vCPUs (AMD EPYC).", "r²SCAN+rVV10 single point with density of states (8 atoms, 5×5×5 k-mesh, 10×10×10 k-mesh for the density of states): 15 s on 4 vCPUs (AMD EPYC).", "r²SCAN+rVV10+SOC single point with density of states (8 atoms, 5×5×5 k-mesh, 10×10×10 k-mesh for the density of states): 39 s on 16 vCPUs (AMD EPYC).", "r²SCAN+rVV10+SOC single point with band energies (8 atoms, 5×5×5 k-mesh, bands at 9 k-points): 10 s on 16 vCPUs (AMD EPYC).", "Together these used 23 vCPU-minutes."]}}